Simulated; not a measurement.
{"formula": "CrCl3", "space_group": "C2/m", "property": "electric field gradients and quadrupole couplings", "method": {"name": "r²SCAN+U+rVV10 (U = 1 eV on Cr)", "program": "dft", "known_error": "In our tests on 74 crystals, none a known magnet or with a U, 83 quadrupole couplings lay typically 10% from the measured ones, but small ones can be far off, and in four salts with nearly degenerate d orbitals Fe's Mössbauer splittings were mostly 1.6 to 3 times too large."}, "notes": ["The gradients are for atoms at rest. Vzz is the tensor's principal value of largest size. A coupling is the size of eQVzz/h, for the isotope's tabulated quadrupole moment Q (Stone, IAEA, INDC(NDS)-0833, 2021). A site's number counts its element's sites in the structure's order.", "The gradients are those of the magnetic state, whose order, uneven filling of the orbitals or slight distortion can give a site a gradient or an asymmetry that the structure's symmetry forbids. Where it makes a site's atoms differ, the largest is given. An NQR line leaves out the hyperfine field of that order, which would split it.", "The remaining notes are on the crystal's structure and ground state.", "In our tests on five chlorides and bromides, the gap in r²SCAN with a U was up to 1.5 eV too narrow.", "r²SCAN+U+rVV10 can choose the wrong magnetic order, or give one to a crystal that really has none."], "caution": "The crystal's structure or ground state is in some doubt; see the notes after the results.", "structure": {"cell": {"a": 5.976, "b": 10.345, "c": 6.086, "beta": 108.55}, "sites": [["Cr", "4g", 0, 0.1666, 0], ["Cl", "4i", 0.2211, 0, 0.2331], ["Cl", "8j", 0.251, 0.3236, 0.2307]], "relaxed_in": "r²SCAN+U+rVV10 (U = 1 eV on Cr)", "starting_structure": "a calculated one from the Materials Project"}, "values": {"sites": {"Cr": {"Vzz_1e21_V_per_m2": 0.27, "asymmetry": 0.04, "isotope": "53Cr", "quadrupole_coupling_size_MHz": 0.988, "highest_NQR_line_MHz": 0.494}, "Cl1": {"Vzz_1e21_V_per_m2": -13.1, "asymmetry": 0.34, "Vzz_axis": "at 89° to its shortest bond (to Cr)", "isotope": "35Cl", "quadrupole_coupling_size_MHz": 26.0, "highest_NQR_line_MHz": 13.2}, "Cl2": {"Vzz_1e21_V_per_m2": -13.2, "asymmetry": 0.36, "Vzz_axis": "at 90° to its shortest bond (to Cr)", "isotope": "35Cl", "quadrupole_coupling_size_MHz": 26.0, "highest_NQR_line_MHz": 13.3}}}, "ground_state": {"method": "r²SCAN+U+rVV10", "program": "dft", "energy_above_hull_meV_per_atom": 0, "magnetic_order": "ferromagnetic", "kind_of_order_is_decided_in_this_method": false}, "notes_on_the_results": {"notes": ["By Löwdin's projections, Cl1's p orbital along the axis of Vzz holds 1.93 electrons, and the two across it 1.73 each on average; Cl2's p orbital along the axis of Vzz holds 1.94 electrons, and the two across it 1.73 each on average. These counts move charge from anions to cations, so they compare only between sites with like neighbours, and to about 0.03 electron. In our tests such counts followed large changes of a gradient, but not always those of about 10%.", "The remaining notes are on the crystal's structure and ground state.", "The magnetic order is undecided, since the lowest states are too close to rank with confidence.", "The gap depends on the order: in r²SCAN+U+rVV10 and on the same k-points, another state, with opposed spins and no net moment, has a gap that is 0.20 eV wider."]}, "run_times": {"this_property": ["r²SCAN+U+rVV10 single point with electric field gradients (8 atoms, 240 k-points, spin-polarised): 17 s on 16 vCPUs (AMD EPYC).", "r²SCAN+U+rVV10 single point (8 atoms, 240 k-points, spin-polarised): 15 s on 16 vCPUs (AMD EPYC).", "Together these used 8.5 vCPU-minutes."]}}